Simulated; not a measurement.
{"formula": "CsVO3", "space_group": "Pbcm", "property": "relaxed structure and ground state", "method": {"name": "optB88-vdW", "program": "VASP 6.6.1", "in_general": "The crystal is relaxed with density functional theory in VASP, a plane-wave PAW code, using optB88-vdW, a nonlocal van der Waals functional, with spin. DFT starts from a learned potential's guess (PET-MAD or PET-OMat) where that lies near the starting structure, and from the starting structure too where the guess goes far. A few collinear magnetic orders are tried wherever a moment survives, and the relaxation keeps the starting symmetry unless such an order lowers it. All this is at 0 K, for perfectly ordered crystals, without zero-point energy, spin–orbit coupling or a Hubbard U. VASP gives the energies, forces and stresses, and our own optimiser moves the atoms and the cell, with the stress corrected for the finite cutoff."}, "structure": {"cell": {"a": 5.417, "b": 12.151, "c": 5.807}, "sites": [["Cs", "4d", 0.0771, 0.0991, 0.25], ["V", "4d", 0.4512, 0.8292, 0.25], ["O", "4c", 0.454, 0.25, 0], ["O", "4d", 0.1477, 0.8465, 0.25], ["O", "4d", 0.4106, 0.4501, 0.25]], "relaxed_in": "optB88-vdW", "starting_structure": "a measured one from the Crystallography Open Database", "before_relaxation": {"space_group": "Pbcm", "cell": {"a": 5.393, "b": 12.249, "c": 5.786}, "sites": [["Cs", "4d", 0.0817, 0.099, 0.25], ["V", "4d", 0.4511, 0.8277, 0.25], ["O", "4c", 0.4545, 0.25, 0], ["O", "4d", 0.1512, 0.8459, 0.25], ["O", "4d", 0.4099, 0.4467, 0.25]]}}, "values": {"volume_Å3_per_atom": 19.11, "density_g_per_cm3": 4.03, "formation_energy_eV_per_atom": -2.604, "band_gap_eV": 3.02, "least_direct_gap_eV": 3.04, "magnetic_order": "none"}, "measured": ["Measured at an unlisted temperature: a = 5.393 Å, b = 12.249 Å and c = 5.786 Å (Hawthorne and Calvo, Journal of Solid State Chemistry 22, 157, 1977; COD 1527493). The relaxed volume is the same. In the measured cell, the relaxed fractional coordinates put every atom within 0.05 Å of its measured place."], "notes_on_the_results": {"notes": ["Relaxed CsVO₃: space group Pbcm, 20 atoms in the primitive cell, 19.11 Å³ per atom, 4.03 g/cm³", "Neighbours: Cs has 10 O at 3.09 to 3.47 Å [2 more O at 4.11 Å]. V has 4 O (1 at 1.65, 1 at 1.66 and 2 at 1.82 Å) [VO₄ tetrahedron, uneven bonds]. O1 has 2 V at 1.82 Å (147° apart) and 2 Cs at 3.10 Å. O2 has 1 V at 1.66 Å and 4 Cs (1 at 3.09, 2 at 3.22 and 1 at 3.24 Å). O3 has 1 V at 1.65 Å and 4 Cs (1 at 3.20, 1 at 3.31 and 2 at 3.47 Å). The shortest V–V distance is 3.48 Å, Cs–V 3.79 Å and Cs–Cs 3.86 Å.", "Formation energy: −2.604 eV per atom, from bcc Cs (space group Im-3m), bcc V (space group Im-3m) and O₂ molecules.", "Magnetism: no moments survive from a start with parallel spins.", "Band gap (optB88-vdW): 3.02 eV, indirect, from a point near k = (0.5, 0, 0.33) to the zone-boundary point k = (0.5, 0, 0). The least direct gap is 3.04 eV, at the zone-boundary point k = (0.5, 0, 0). Here k is in the reciprocal axes of the conventional cell."]}, "run_times": {"this_calculation": ["VASP, optB88-vdW single point, 2 runs (20 atoms): 1.9 min (60 k-points) and 2.7 min (18 k-points, spin-polarised, light settings) on 32 vCPUs (AMD EPYC).", "The learned potential PET-OMat, finite-difference Hessian to precondition DFT's relaxation (20 atoms): 12 s on 4 vCPUs (AMD EPYC).", "VASP, optB88-vdW relaxation (20 atoms, 18 k-points, 6 steps): 6.2 min on 32 vCPUs (AMD EPYC).", "VASP, optB88-vdW single point with band energies (20 atoms, 24 k-points, bands at 81 k-points): 5.2 min on 32 vCPUs (AMD EPYC).", "Together these used 8.6 vCPU-hours."]}}